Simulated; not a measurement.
{"formula": "La3Ga2Al", "space_group": "P4/mmm", "property": "relaxed structure and formation energy", "method": {"name": "r²SCAN", "program": "dft", "known_error": "On alloys and other crystals with few anions or none in our tests, it missed measured formation enthalpies by 0.05 eV per atom and volumes by 1.5% on average. Its competing phases and elements may have used any of our builds. Put on one zero, their energies agreed within 0.13 meV per atom in nine of ten, but about one magnetic run in fifty ended in another state."}, "notes": ["A learned potential took the relaxation's first steps, and DFT finished it. No distortion of lower symmetry was looked for, except any that an order of spins or orbitals brings, so the crystal may be unstable against one.", "The hull is built from a list of measured and predicted phases of these elements, in the same method. Most of those were relaxed by a learned potential and then loosely by DFT, which in a few left the potential's cell as it was.", "The states at the Fermi level are averaged over about 0.1 eV.", "A label such as La1 counts that element's sites, in the structure's order.", "The formation energy is relative to double hcp La, α-Ga and fcc Al.", "Our list of phases has no other structure of this formula, so none was compared."], "values": {"formation_energy_eV_per_atom": -0.54, "energy_above_hull_meV_per_atom": 75, "cohesive_energy_eV_per_atom": 4.05, "band_gap_eV": 0.0, "states_at_fermi_level_per_eV_per_atom": 0.36, "unenhanced_sommerfeld_coefficient_mJ_per_K2_per_mol_of_atoms": 0.86, "density_g_per_cm3": 5.95, "volume_Å3_per_atom": 27.13, "magnetic_order": "none", "dimensions_of_bonding": 3, "is_polar": false, "nearest_neighbours_Å": {"La–Ga": 3.27, "La–Al": 3.3}, "neighbours": {"La1": "8 Ga at 3.27 Å and 6 La (2 at 3.75 and 4 at 3.79 Å)", "La2": "4 Ga at 3.27 Å, 4 Al at 3.30 Å and 6 La (1 at 3.75, 4 at 3.79 and 1 at 3.86 Å)", "Ga": "8 La at 3.27 Å", "Al": "8 La at 3.30 Å"}, "shortest_distances_of_other_pairs_Å": {"Ga–Ga": 3.76, "Al–Al": 3.79, "Ga–Al": 3.8}, "lowest_mixture_of_other_formulas": [{"formula": "LaGa", "space_group": "Cmcm", "share_of_atoms": 0.667, "formation_energy_eV_per_atom": -0.69, "structure_is_from": "the Materials Project"}, {"formula": "LaAl", "space_group": "Cmcm", "share_of_atoms": 0.333, "formation_energy_eV_per_atom": -0.466, "structure_is_from": "the Materials Project"}], "energy_above_that_mixture_meV_per_atom": 75}, "structure": {"cell": {"a": 3.787, "c": 11.352}, "sites": [["La", "1a", 0, 0, 0], ["La", "2g", 0, 0, 0.3301], ["Ga", "2h", 0.5, 0.5, 0.1655], ["Al", "1d", 0.5, 0.5, 0.5]], "relaxed_in": "r²SCAN", "before_relaxation": {"source": "a calculated one from the Alexandria database", "space_group": "P4/mmm", "cell": {"a": 3.778, "c": 11.374}, "sites": [["La", "1a", 0, 0, 0], ["La", "2g", 0, 0, 0.331], ["Ga", "2h", 0.5, 0.5, 0.1659], ["Al", "1d", 0.5, 0.5, 0.5]]}}, "notes_on_the_results": {"notes": ["No lower state came from starting with parallel spins."]}, "run_times": {"relaxation_and_ground_state": ["The learned potential PET-MAD, first guess at the structure, which DFT may not use (6 atoms): 11 s on 4 vCPUs (AMD EPYC).", "r²SCAN single point, 5 runs (6 atoms): from 6 s (243 k-points, light settings) to 10 s (243 k-points, spin-polarised, light settings) on 4 vCPUs (AMD EPYC), summing to 43 s.", "r²SCAN relaxation (6 atoms, 256 k-points, 5 steps): 14 s on 4 vCPUs (AMD EPYC).", "r²SCAN single point with band energies (6 atoms, 288 k-points, bands at 126 k-points): 17 s on 4 vCPUs (AMD EPYC).", "Together these used 5.7 vCPU-minutes."]}}